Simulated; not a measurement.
{"formula": "Hf4Ir7Si6", "space_group": "Im-3m", "property": "relaxed structure and formation energy", "method": {"name": "r²SCAN", "program": "our DFT code", "known_error": "On alloys and other crystals with few anions or none in our tests, it missed measured formation enthalpies by 0.05 eV per atom and volumes by 1.5% on average. Its competing phases and elements may have used any of our builds. Put on one zero, their energies agreed within 0.13 meV per atom in nine of ten, but about one magnetic run in fifty ended in another state."}, "notes": ["A learned potential took the relaxation's first steps, and DFT finished it. No distortion of lower symmetry was looked for, except any that an order of spins or orbitals brings, so the crystal may be unstable against one.", "The values with spin–orbit coupling rest on a further run, with no atom moved. All the others leave it out. In our tests on six compounds, our DFT code and VASP differed by 0.01 eV per atom on average in the coupling's effect on the formation energy.", "The hull is built from a list of measured and predicted phases of these elements, in the same method. Most of those were relaxed by a learned potential and then loosely by DFT, which in a few left the potential's cell as it was.", "In our tests the cohesive energies of 22 transition metals missed by 0.4 eV per atom on average, and a compound carries its elements' errors in proportion.", "The states at the Fermi level are averaged over about 0.1 eV.", "A label such as Ir1 counts that element's sites, in the structure's order.", "The formation energy is relative to hcp Hf, fcc Ir and diamond Si.", "Our list of phases has no other structure of this formula, so none was compared."], "structure": {"cell": {"a": 8.032}, "sites": [["Hf", "8c", 0.25, 0.25, 0.25], ["Ir", "2a", 0, 0, 0], ["Ir", "12d", 0.25, 0, 0.5], ["Si", "12e", 0.3193, 0, 0]], "relaxed_in": "r²SCAN", "before_relaxation": {"source": "a calculated one from the Alexandria database", "space_group": "Im-3m", "cell": {"a": 8.071}, "sites": [["Hf", "8c", 0.25, 0.25, 0.25], ["Ir", "2a", 0, 0, 0], ["Ir", "12d", 0.25, 0, 0.5], ["Si", "12e", 0.3177, 0, 0]]}}, "values": {"formation_energy_eV_per_atom": -1.044, "energy_above_hull_meV_per_atom": 0, "cohesive_energy_eV_per_atom": 7.12, "band_gap_eV": 0.0, "states_at_fermi_level_per_eV_per_atom": 0.2, "unenhanced_sommerfeld_coefficient_mJ_per_K2_per_mol_of_atoms": 0.46, "density_g_per_cm3": 14.28, "volume_Å3_per_atom": 15.24, "magnetic_order": "none", "formation_energy_with_spin_orbit_eV_per_atom": -1.03, "band_gap_with_spin_orbit_eV": 0.0, "states_at_fermi_level_with_spin_orbit_per_eV_per_atom": 0.2, "dimensions_of_bonding": 3, "is_polar": false, "nearest_neighbours_Å": {"Ir–Si": 2.48, "Hf–Ir": 2.84}, "neighbours": {"Hf": "6 Ir at 2.84 Å and 6 Si at 2.89 Å [distorted cuboctahedron]", "Ir1": "6 Si at 2.56 Å [octahedron]", "Ir2": "4 Si at 2.48 Å, 4 Ir at 2.84 Å and 4 Hf at 2.84 Å [distorted cuboctahedron]", "Si": "5 Ir (4 at 2.48 and 1 at 2.56 Å), 4 Hf at 2.89 Å and 1 Si at 2.90 Å"}, "lowest_mixture_of_other_formulas": [{"formula": "HfIrSi", "space_group": "Pnma", "share_of_atoms": 0.529, "formation_energy_eV_per_atom": -1.16, "structure_is_by_analogy": true}, {"formula": "Hf3Ir7Si4", "space_group": "C2/m", "share_of_atoms": 0.275, "formation_energy_eV_per_atom": -1.008, "structure_is_by_analogy": true}, {"formula": "IrSi", "space_group": "Pnma", "share_of_atoms": 0.196, "formation_energy_eV_per_atom": -0.731, "structure_is_from": "the Materials Project"}], "energy_above_that_mixture_meV_per_atom": -10}, "notes_on_the_results": {"notes": ["The relaxed crystal is itself among the listed phases, one from Alexandria.", "No lower state came from starting with parallel spins."]}, "run_times": {"relaxation_and_ground_state": ["The learned potential PET-MAD, first guess at the structure, which DFT may not use (17 atoms): 23 s on 4 vCPUs (Intel Xeon).", "Our DFT code, r²SCAN single point, 5 runs (17 atoms): from 11 s (5×5×5 k-mesh, light settings) to 21 s (7×7×7 k-mesh) on 4 vCPUs (AMD EPYC), summing to 78 s.", "Our DFT code, r²SCAN relaxation (17 atoms, 6×6×6 k-mesh, 4 steps): 8 s on 16 vCPUs (AMD EPYC).", "Our DFT code, r²SCAN single point with band energies (17 atoms, 6×6×6 k-mesh, bands at 50 k-points): 10 s on 16 vCPUs (AMD EPYC).", "Our DFT code, r²SCAN single point with density of states (17 atoms, 5×5×5 k-mesh, 10×10×10 k-mesh for the density of states): 11 s on 16 vCPUs (AMD EPYC).", "Our DFT code, r²SCAN+SOC single point with density of states (17 atoms, 5×5×5 k-mesh, 10×10×10 k-mesh for the density of states): 27 s on 16 vCPUs (AMD EPYC).", "Together these used 22 vCPU-minutes."]}}